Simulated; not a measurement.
{"formula": "Hg2Br3F", "space_group": "C2/m", "property": "relaxed structure and formation energy", "method": {"name": "r²SCAN+rVV10", "program": "dft", "known_error": "On crystals of molecules or chains in our tests, it missed measured formation enthalpies by 0.07 eV per atom and volumes by 3% on average. Its competing phases and elements may have used any of our builds. Put on one zero, their energies agreed within 0.13 meV per atom in nine of ten, but about one magnetic run in fifty ended in another state."}, "notes": ["A learned potential took the relaxation's first steps, and DFT finished it. No distortion of lower symmetry was looked for, except any that an order of spins or orbitals brings, so the crystal may be unstable against one.", "The values with spin–orbit coupling rest on a further run, with no atom moved. All the others leave it out.", "The hull is built from a list of measured and predicted phases of these elements, in the same method. Most of those were relaxed by a learned potential and then loosely by DFT, which in a few left the potential's cell as it was.", "A label such as Hg1 counts that element's sites, in the structure's order.", "The formation energy is relative to solid Hg, solid Br₂ and F₂ molecules.", "Our list of phases has no other structure of this formula, so none was compared.", "The gap of a halide in r²SCAN+rVV10 is typically 25 to 35% too narrow, by our tests."], "values": {"formation_energy_eV_per_atom": -0.791, "energy_above_hull_meV_per_atom": 31, "cohesive_energy_eV_per_atom": 1.93, "band_gap_eV": 2.48, "gap_is_direct": false, "least_direct_gap_eV": 2.68, "density_g_per_cm3": 6.18, "volume_Å3_per_atom": 29.56, "magnetic_order": "none", "formation_energy_with_spin_orbit_eV_per_atom": -0.782, "band_gap_with_spin_orbit_eV": 2.42, "least_direct_gap_with_spin_orbit_eV": 2.61, "dimensions_of_bonding": 1, "is_polar": false, "nearest_neighbours_Å": {"Hg–F": 2.12, "Hg–Br": 2.47}, "neighbours": {"Hg1": "1 F at 2.12 Å and 5 Br (1 at 2.51, 2 at 2.96 and 2 at 3.07 Å) [HgFBr₅ octahedron, uneven bonds, angles 80 to 101°]", "Hg2": "4 Br (1 at 2.47, 1 at 2.52 and 2 at 3.22 Å) and 2 F at 2.55 Å", "Br1": "3 Hg (1 at 2.47 and 2 at 3.22 Å)", "Br2": "3 Hg (1 at 2.51 and 2 at 3.07 Å)", "Br3": "3 Hg (1 at 2.52 and 2 at 2.96 Å)", "F": "3 Hg (1 at 2.12 and 2 at 2.55 Å)"}, "shortest_distances_of_other_pairs_Å": {"Hg–Hg": 3.78}, "lowest_mixture_of_other_formulas": [{"formula": "HgBr2", "space_group": "Cmc2_1", "share_of_atoms": 0.75, "formation_energy_eV_per_atom": -0.542, "structure_is_from": "the Materials Project"}, {"formula": "HgF2", "space_group": "Pnma", "share_of_atoms": 0.25, "formation_energy_eV_per_atom": -1.662, "structure_is_from": "the Materials Project"}], "energy_above_that_mixture_meV_per_atom": 31}, "structure": {"cell": {"a": 15.659, "b": 4.231, "c": 12.72, "beta": 122.65}, "sites": [["Hg", "4i", 0.2142, 0, 0.3564], ["Hg", "4i", 0.2598, 0, 0.871], ["Br", "4i", 0.1186, 0, 0.9054], ["Br", "4i", 0.1286, 0, 0.4759], ["Br", "4i", 0.4011, 0, 0.8315], ["F", "4i", 0.292, 0, 0.2617]], "relaxed_in": "r²SCAN+rVV10", "before_relaxation": {"source": "a calculated one from the Alexandria database", "space_group": "C2/m", "cell": {"a": 16.146, "b": 4.526, "c": 13.158, "beta": 118.94}, "sites": [["Hg", "4i", 0.214, 0, 0.3568], ["Hg", "4i", 0.2626, 0, 0.8716], ["Br", "4i", 0.1288, 0, 0.9155], ["Br", "4i", 0.137, 0, 0.4822], ["Br", "4i", 0.3952, 0, 0.8221], ["F", "4i", 0.2846, 0, 0.2566]]}}, "notes_on_the_results": {"notes": ["Through its 5 Br and 1 F, Hg1 shares edges with 6 Hg. Through its 4 Br and 2 F, Hg2 shares edges with 6 Hg.", "The strongest bonds, judged by their lengths, form chains, and the shortest contact between those is Hg–Br at 3.22 Å.", "The HgF₂ in the mixture lies 8 meV per atom below a measured form, which is in space group Fm-3m (COD 1010580).", "No moments survive from a start with parallel spins.", "The band gap is indirect, from a point near k = (1, 0.17, 0) to Γ. The least direct gap lies at Γ. Here k is in the reciprocal axes of the conventional cell."]}, "run_times": {"relaxation_and_ground_state": ["The learned potential PET-MAD, first guess at the structure, which DFT may not use (12 atoms): 15 s on 4 vCPUs (AMD EPYC).", "r²SCAN+rVV10 single point, 2 runs (12 atoms): 11 s (20 k-points) and 13 s (30 k-points, spin-polarised) on 4 vCPUs (Intel Xeon 6975P-C).", "r²SCAN+rVV10 relaxation, 2 runs (12 atoms): 21 s (30 k-points, 10 steps) and 27 s (108 k-points, 2 steps) on 4 vCPUs (Intel Xeon 6975P-C).", "r²SCAN+rVV10 single point with band energies (12 atoms, 36 k-points, bands at 64 k-points): 15 s on 4 vCPUs (AMD EPYC 9R45).", "r²SCAN+rVV10 single point with band energies (12 atoms, 36 k-points, bands at 14 k-points): 15 s on 16 vCPUs (Intel Xeon).", "r²SCAN+rVV10+SOC single point with band energies (12 atoms, 20 k-points, bands at 12 k-points): 38 s on 4 vCPUs (AMD EPYC).", "Together these used 13 vCPU-minutes."]}}